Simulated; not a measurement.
{"subject": "Diffusion of one Ru adatom on Ta(110) with Mo in a quarter of its top layer", "series": ["Adatoms on Ta(110) with Mo in a quarter of its top layer, in which the adatom changes", "Ru adatoms on Ta(110), with a solute in a quarter of its top layer, in which the solute changes"], "substrate": "The cell has Mo₄Ta₆₀ and one adatom, in 11.41 × 11.41 Å at 109°, and is 22.5 Å high. It was cut from the bcc crystal (a = 3.294 Å in r²SCAN+rVV10), with close-packed rows along x, and its lowest 32 atoms are held. The added element's arrangement is a chosen model, p(2×2), and wasn't compared with others, such as mixed, clustered or misfitted ones. The clean slab was relaxed in each semilocal method, also from one random shake, which found nothing lower by over 0.02 eV. No other reconstruction was tried, whatever the real face does.", "method": {"r²SCAN+rVV10": "Plane-wave PAW in the DFT code, with a cutoff of 450 eV (the middle of a smooth one), 3 × 3 k-points centred on Γ, Gaussian smearing of 0.15 eV extrapolated to zero, and a dipole correction. Sites and saddles were run without spin, unless a test of each found a lower magnetic state. Each site and saddle is converged to 0.03 eV/Å on DFT's own forces, and each saddle's DFT curvature along its path is negative or nearly zero, unless a doubt says otherwise. Forces had an SCF tolerance of 1e-6 eV an atom, which is looser than the default. Each energy had the default, and the program's search for lower electronic states.", "PBEsol": "Converged in the same way at its own lattice constant (-0.4%), with a cutoff of 420 eV. Its points began at r²SCAN+rVV10's, and it had no search of its own for other sites or paths.", "RPBE": "Converged in the same way at its own lattice constant (+1.4%), with a cutoff of 420 eV. Its points began at r²SCAN+rVV10's, and it had no search of its own for other sites or paths.", "search": "The learned potential PET-MAD-S v1.6.0 and then PET-OMAD-S v1.0.0, corrected to this case's 18 r²SCAN+rVV10 points, proposed the structures. From 13 unlike places it found 2 sites and traced 5 paths between sites, and 5 exchanges with one surface atom, of which DFT followed the lowest if it came within about 0.6 eV of the hops. Every energy here is DFT's, but which sites a saddle joins, and the stability of each point in other directions, rest on that corrected potential. An exchange that DFT didn't follow can still end far below the adatom's lowest site.", "left_out": "The energies have no zero-point or thermal part, and no spin–orbit coupling. The cell is neutral, and the surface has no defects but those named."}, "known_errors": ["No measurement on a strained, capped, alloyed or partly covered metal was compared. Against 87 measured barriers on flat faces, mostly of metals, r²SCAN+rVV10's median error is 26% (0.08 eV), more often too high than too low, which misses our mark of 20%. Between cases that share an adatom or a substrate and differ by over 0.1 eV, it has the right order in 169 of 186 pairs, with a mean error of 47% of the mean difference. The measurements have errors too, and those of different laboratories sometimes differ severalfold. On the 67 that all three have, the median errors are 25% in r²SCAN+rVV10, 26% in PBEsol and 19% in RPBE.", "Against 26 measured adsorption energies of metal atoms, nearly all on metals, r²SCAN+rVV10's median error is 26% (0.53 eV; always guessing the measured median gives 15%), and it binds too strongly in 21. That misses our mark of 10%.", "A harder search from other starts, begun on another potential, was made for 24 random cases of this sort. It changed none of 31 barriers by over 0.03 eV, and 2 more had a value in only one of the searches. Rearranged structures are only met by chance, and it met one over 0.1 eV below the usual search's lowest in 1 of those cases. In one its lowest site was 1.6 eV (20%) higher.", "In 15 random cases on flat metals, two more layers with a finer k-mesh and more vacuum changed barriers by a mean of 0.01 eV (2% of their mean size) and at most 0.03 eV, and adsorption energies by a mean of 0.04 eV (1% or less of their mean size) and at most 0.14 eV. In 1 case the larger cell gave no barrier. In one more the two cells' lowest sites were unlike structures, 2.8 eV apart.", "In 11 random cases on flat metals, a wider cell changed barriers by a mean of 0.01 eV (3% of their mean size) and at most 0.07 eV, and adsorption energies by a mean of 0.04 eV (1% of their mean size) and at most 0.11 eV. In one more the two cells' lowest sites were unlike structures, 1.1 eV apart."], "meanings": "An adsorption energy is from the clean slab and the free atom, and is negative where the atom binds. A barrier for hopping is the highest saddle on the lowest route that was found from the adatom's lowest site to a copy of it, less that site's energy. A structure counts as rearranged, and not as a site, if an atom of the slab has left its place, or if the adatom lies over 2 Å below where it would touch the slab from above (by covalent radii).", "doubts": ["Some of these results are doubtful; see the notes after them."], "energies_eV": {"barrier for hopping, in the easiest direction": {"r²SCAN+rVV10": 0.825, "PBEsol": 0.854, "RPBE": 0.777}, "adsorption energy": {"r²SCAN+rVV10": -6.755, "PBEsol": -7.637, "RPBE": -6.264}}, "agreement_between_methods": ["The barrier for hopping spans 0.077 eV among these 3 methods, or 9% of their mean size.", "The adsorption energy spans 1.373 eV among these 3 methods, or 20% of their mean size.", "They agree on the sign of each energy that more than one of them gives."], "rates_per_second": {"about": "At 25, 100, 250 and 400 °C, for crossing one copy of that saddle from the site that its barrier counts from, by transition-state theory with no tunnelling or recrossing. Every method takes r²SCAN+rVV10's prefactors, which treat the adatom alone, on a held slab, as a quantum harmonic oscillator. The prefactors haven't been checked against measurements, and an error of 0.1 eV in a barrier changes a rate 49-fold at 25 °C and 5.6-fold at 400 °C.", "hopping, in the easiest direction": {"prefactor": "1.7e12, 1.7e12, 1.7e12, 1.7e12 (from vibrations of 1.7, 4.2 and 6.9 THz at the site, and 4.1 and 7.0 THz across the saddle)", "r²SCAN+rVV10": "2.0e-2, 1.2e1, 2.0e4, 1.2e6", "PBEsol": "6.4e-3, 5.1e0, 1.0e4, 7.0e5", "RPBE": "1.3e-1, 5.5e1, 5.7e4, 2.6e6", "fastest_over_slowest": "20, 11, 5.5, 3.8"}}, "routes_in_r²SCAN+rVV10": {"barrier for hopping, in the easiest direction": "Routes of this height span the whole plane. On the corrected potential one of them has 2 moves, of 2.8 and 2.9 Å, and advances by (-5.7, 0.0) Å."}, "sites_and_saddles_in_r²SCAN+rVV10": {"lowest site": {"place": "a long bridge (the lattice's own site)", "nearest_neighbours_A": "1 Mo at 2.38, 1 Ta at 2.40, 2 Ta at 2.80", "height_over_the_clean_slab's_outermost_atom_A": 1.66, "most_displaced_atom_of_the_slab": "Ta, by 0.10 Å", "adatom's_Bader_charge_e": -0.89, "adatom's_Hirshfeld_moment_muB": 0.0, "change_in_the_work_function_eV": -0.26, "atoms_around_the_adatom_A": "Ru 0.00 0.00 0.00; Mo -0.92 -1.30 -1.76; Ta 0.99 1.41 -1.67; Ta -1.84 1.39 -1.59; Ta 1.93 -1.28 -1.59; Ta 0.02 0.03 -3.93"}, "saddle of the hop": {"energy_over_the_lowest_site_eV": 0.825, "place": "a short bridge", "nearest_neighbours_A": "1 Ta at 2.34, 1 Ta at 2.36", "height_over_the_clean_slab's_outermost_atom_A": 1.77, "most_displaced_atom_of_the_slab": "Ta, by 0.14 Å", "adatom's_Bader_charge_e": -0.83, "adatom's_Hirshfeld_moment_muB": 0.0, "change_in_the_work_function_eV": -0.25, "adatom's_rough_share_of_the_motion_along_the_path": 0.9, "atoms_around_the_adatom_A": "Ru 0.00 0.00 0.00; Ta 1.50 0.00 -1.80; Ta -1.51 0.07 -1.81; Mo -0.43 -2.57 -1.77; Ta 0.46 2.62 -1.69; Ta 2.42 -2.70 -1.77; Mo -2.43 2.77 -1.85"}, "other site 1": {"energy_over_the_lowest_site_eV": 0.076, "place": "a long bridge (the lattice's own site)", "nearest_neighbours_A": "2 Ta at 2.41, 1 Ta at 2.67", "height_over_the_clean_slab's_outermost_atom_A": 1.69, "most_displaced_atom_of_the_slab": "Ta, by 0.12 Å", "adatom's_Bader_charge_e": -0.93, "adatom's_Hirshfeld_moment_muB": 0.0, "change_in_the_work_function_eV": -0.26, "atoms_around_the_adatom_A": "Ru 0.00 0.00 0.00; Ta 1.10 1.29 -1.72; Ta -0.85 -1.46 -1.72; Ta -1.76 1.24 -1.57; Mo 2.00 -1.41 -1.70; Ta 0.10 -0.07 -3.99"}}, "clean_surface": {"work_function_eV": {"r²SCAN+rVV10": 4.85, "PBEsol": 4.75, "RPBE": 4.52}, "top_layer's_d_band_centre_from_the_Fermi_level_eV": {"r²SCAN+rVV10": {"Mo": 0.37, "Ta": 1.15}}}, "free_atom": {"moment_muB": {"r²SCAN+rVV10": 4.0, "PBEsol": 4.0, "RPBE": 4.0}}, "notes_on_the_results": {"doubts": ["For the clean slab, the program warned in r²SCAN+rVV10 that it couldn't confirm the electronic state as the lowest."]}, "run_times": ["r²SCAN+rVV10 relaxation of a bulk metal in the DFT code (1 atoms): 12 s on 8 vCPUs (AMD EPYC).", "r²SCAN+rVV10 relaxation of a clean slab (64 atoms): 2,169 s on 16 vCPUs (AMD EPYC).", "search for sites and paths on the learned potential PET-MAD-S v1.6.0 (65 atoms): 390 s on 8 vCPUs (Intel Xeon).", "r²SCAN+rVV10 single points that steer the search in the DFT code, 5 runs (65 atoms): 468 to 932 s each on 16 vCPUs (AMD EPYC, Intel Xeon, Intel Xeon 6975P-C).", "search for sites and paths on the learned potential PET-OMAD-S v1.0.0, corrected to the DFT points so far, 3 runs (65 atoms): 96 to 293 s each on 8 vCPUs (AMD EPYC).", "r²SCAN+rVV10 points that settle a minimum, and its search for lower states, in the DFT code, 2 runs (65 atoms): 1,433 to 4,271 s each on 16 vCPUs (AMD EPYC 9R45, Intel Xeon).", "r²SCAN+rVV10 points that settle a saddle, and its search for lower states, in the DFT code (65 atoms): 3,408 s on 16 vCPUs (Intel Xeon).", "r²SCAN+rVV10 single point of a clean slab, with the search for lower states, in the DFT code (64 atoms): 215 s on one H100.", "r²SCAN+rVV10 states of a free atom in the DFT code (1 atoms): 40 s on 8 vCPUs (AMD EPYC).", "r²SCAN+rVV10 single points for the adatom's vibrations in the DFT code, 2 runs (65 atoms): 768 to 1,206 s each on 16 vCPUs (Intel Xeon).", "PBEsol relaxation of a bulk metal in the DFT code (1 atoms): 8 s on 8 vCPUs (AMD EPYC).", "PBEsol relaxation of a clean slab, 2 runs (64 atoms): 58 to 464 s each on 16 vCPUs (AMD EPYC).", "PBEsol single point of a clean slab, with the search for lower states, in the DFT code (64 atoms): 842 s on 16 vCPUs (Intel Xeon).", "PBEsol states of a free atom in the DFT code (1 atoms): 14 s on 8 vCPUs (AMD EPYC).", "PBEsol points that settle a minimum, and its search for lower states, in the DFT code, 2 runs (65 atoms): 649 to 1,066 s each on 16 vCPUs (AMD EPYC, Intel Xeon).", "PBEsol points that settle a saddle, and its search for lower states, in the DFT code (65 atoms): 720 s on 16 vCPUs (Intel Xeon).", "RPBE relaxation of a bulk metal in the DFT code (1 atoms): 9 s on 8 vCPUs (AMD EPYC).", "RPBE relaxation of a clean slab, 2 runs (64 atoms): 80 to 1,286 s each on 16 vCPUs (Intel Xeon).", "RPBE single point of a clean slab, with the search for lower states, in the DFT code (64 atoms): 1,088 s on 16 vCPUs (Intel Xeon).", "RPBE states of a free atom in the DFT code (1 atoms): 16 s on 8 vCPUs (AMD EPYC).", "RPBE points that settle a minimum, and its search for lower states, in the DFT code, 2 runs (65 atoms): 723 to 3,639 s each on 16 vCPUs (Intel Xeon).", "RPBE points that settle a saddle, and its search for lower states, in the DFT code (65 atoms): 1,032 s on 16 vCPUs (AMD EPYC 9755)."]}